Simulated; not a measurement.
{"formula": "Sc6Ag5", "space_group": "Immm", "property": "relaxed structure and formation energy", "method": {"name": "r²SCAN", "program": "dft", "known_error": "On alloys and other crystals with few anions or none in our tests, it missed measured formation enthalpies by 0.05 eV per atom and volumes by 1.5% on average. Its competing phases and elements may have used any of our builds. Put on one zero, their energies agreed within 0.13 meV per atom in nine of ten, but about one magnetic run in fifty ended in another state."}, "notes": ["A learned potential took the relaxation's first steps, and DFT finished it. No distortion of lower symmetry was looked for, except any that an order of spins or orbitals brings, so the crystal may be unstable against one.", "The hull is built from a list of measured and predicted phases of these elements, in the same method. Most of those were relaxed by a learned potential and then loosely by DFT, which in a few left the potential's cell as it was.", "In our tests the cohesive energies of 22 transition metals missed by 0.4 eV per atom on average, and a compound carries its elements' errors in proportion.", "The states at the Fermi level are averaged over about 0.1 eV.", "A label such as Sc1 counts that element's sites, in the structure's order.", "The formation energy is relative to hcp Sc (ferromagnetic in r²SCAN, unlike the real metal; the moments lower that metal by about 40 meV per Sc atom) and fcc Ag.", "Our list of phases has no other structure of this formula, so none was compared."], "structure": {"cell": {"a": 4.749, "b": 6.838, "c": 14.247}, "sites": [["Sc", "4g", 0, 0.2576, 0], ["Sc", "8l", 0, 0.2442, 0.3397], ["Ag", "2b", 0, 0.5, 0.5], ["Ag", "4i", 0, 0, 0.1716], ["Ag", "4j", 0.5, 0, 0.324]], "relaxed_in": "r²SCAN", "before_relaxation": {"source": "a calculated one from the Alexandria database", "space_group": "Immm", "cell": {"a": 4.788, "b": 6.852, "c": 14.325}, "sites": [["Sc", "4g", 0, 0.2587, 0], ["Sc", "8l", 0, 0.2435, 0.3401], ["Ag", "2b", 0, 0.5, 0.5], ["Ag", "4i", 0, 0, 0.17], ["Ag", "4j", 0.5, 0, 0.3251]]}}, "values": {"formation_energy_eV_per_atom": -0.161, "energy_above_hull_meV_per_atom": 85, "cohesive_energy_eV_per_atom": 3.66, "band_gap_eV": 0.0, "states_at_fermi_level_per_eV_per_atom": 0.76, "unenhanced_sommerfeld_coefficient_mJ_per_K2_per_mol_of_atoms": 1.78, "density_g_per_cm3": 5.81, "volume_Å3_per_atom": 21.03, "magnetic_order": "none", "dimensions_of_bonding": 3, "is_polar": false, "nearest_neighbours_Å": {"Sc–Ag": 2.88}, "neighbours": {"Sc1": "6 Ag (2 at 2.96 and 4 at 3.01 Å) and 6 Sc (4 at 3.29, 1 at 3.32 and 1 at 3.52 Å)", "Sc2": "7 Ag at 2.88 to 2.95 Å and 6 Sc at 3.29 to 3.50 Å", "Ag1": "8 Sc (4 at 2.88 and 4 at 2.96 Å) and 4 Ag at 3.41 Å [distorted cuboctahedron]", "Ag2": "8 Sc (2 at 2.92, 4 at 2.95 and 2 at 3.01 Å) and 6 Ag (2 at 3.22, 2 at 3.41 and 2 at 3.42 Å)", "Ag3": "8 Sc (6 at 2.91 and 2 at 3.01 Å) and 4 Ag (2 at 3.22 and 2 at 3.42 Å) [distorted anticuboctahedron]"}, "lowest_mixture_of_other_formulas": [{"formula": "ScAg", "space_group": "Pm-3m", "share_of_atoms": 0.727, "formation_energy_eV_per_atom": -0.266, "structure_is_from": "the Materials Project"}, {"formula": "Sc2Ag", "space_group": "Fd-3m", "share_of_atoms": 0.273, "formation_energy_eV_per_atom": -0.195, "structure_is_from": "Alexandria"}], "energy_above_that_mixture_meV_per_atom": 85}, "notes_on_the_results": {"notes": ["No lower state came from starting with parallel or opposed spins."]}, "run_times": {"relaxation_and_ground_state": ["The learned potential PET-MAD, first guess at the structure, which DFT may not use (11 atoms): 9 s on 4 vCPUs (AMD EPYC).", "r²SCAN single point, 9 runs (11 atoms): from 14 s (135 k-points, light settings) to 56 s (135 k-points, spin-polarised, light settings) on 4 vCPUs (Intel Xeon), summing to 5.3 min.", "r²SCAN single point, 3 runs: from 6 s (11 atoms, 432 k-points) to 22 s (22 atoms, 72 k-points, spin-polarised, light settings) on 16 vCPUs, summing to 39 s.", "r²SCAN relaxation (11 atoms, 160 k-points, 5 steps): 18 s on 16 vCPUs (Intel Xeon).", "r²SCAN single point with band energies (11 atoms, 192 k-points, bands at 175 k-points): 9 s on 16 vCPUs (AMD EPYC).", "Together these used 39 vCPU-minutes."]}}